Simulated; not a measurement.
{"formula": "BiMnSnO6", "space_group": "Pc", "property": "lattice thermal conductivity", "of": {"temperature_K": 300}, "method": {"name": "harmonic phonons by finite displacements in r²SCAN+U", "program": "Our DFT code for the forces and phonopy 4.13 for the interpolation, with our own scripts for the force constants and sums", "known_error": "In our tests of r²SCAN, 11 of 136 crystals with a measured structure had an imaginary mode, and in 7 crystals whose lowest mode was at 20i to 73i cm⁻¹, VASP's lay within 9 cm⁻¹ of it."}, "notes": ["The electrons are smeared by 0.15 eV, which weakens any anomaly that comes from the Fermi surface.", "r²SCAN can invent an imaginary mode in a magnetic metal: in our test it gave a stable ferromagnet (hcp Co) a large one, in two programs.", "The k-points can move a metal's low modes far: in our tests a denser mesh raised one by half in one metal, and made a large imaginary one real in another.", "Wavevectors q are in the reciprocal axes of the conventional cell.", "The vibrations are calculated without spin–orbit coupling, which can shift them with such heavy atoms.", "The remaining notes are on the crystal's structure and ground state.", "The ground state's two gaps alone don't show whether spin–orbit coupling has inverted the bands.", "r²SCAN+U can choose the wrong magnetic order, or give one to a crystal that really has none.", "With a U, an order of the d orbitals can distort a crystal far more than it really does."], "caution": "Some of these results are doubtful; see the notes after them.", "structure": {"cell": {"a": 4.759, "b": 4.764, "c": 10.564, "beta": 114.62}, "sites": [["Bi", "2a", 0, 0.2383, 0], ["Mn", "2a", 0.336, 0.2501, 0.3337], ["Sn", "2a", 0.6682, 0.2619, 0.6677], ["O", "2a", 0.0339, 0.4507, 0.8321], ["O", "2a", 0.3135, 0.078, 0.4947], ["O", "2a", 0.3673, 0.429, 0.1763], ["O", "2a", 0.6312, 0.0491, 0.8299], ["O", "2a", 0.6916, 0.4539, 0.5009], ["O", "2a", 0.9758, 0.0401, 0.1694]], "relaxed_in": "r²SCAN+U (U = 1.7 eV on Mn)", "starting_structure": "a calculated one from the Alexandria database"}, "values": {"conductivity_W_per_m_K": null}, "ground_state": {"method": "r²SCAN+U", "program": "our DFT code", "energy_above_hull_meV_per_atom": 108, "magnetic_order": "antiferromagnetic", "kind_of_order_is_decided_in_this_method": false}, "notes_on_the_results": {"notes": ["No conductivity was calculated, since the Boltzmann equation needs every phonon to be real.", "The imaginary modes weren't calculated again with more k-points, although too few can make one where the bands are steep.", "There are imaginary modes at 4 of the 8 wavevectors that were calculated. The lowest calculated mode is 72i cm⁻¹ at q = (1/2, 0, 0). It has 59% of its kinetic energy on O, 22% on Bi and 19% on Sn. O moves furthest. So the crystal, as calculated, would distort at 0 K, unless zero-point motion prevents it. Heat can make such a structure stable, which harmonic phonons can't show.", "Its d or f orbitals are ordered, and how its modes split depends on which of their states the search found.", "The remaining notes are on the crystal's structure and ground state.", "The crystal's relaxation began in space group P4_2nm with 18 atoms in the primitive cell, and didn't keep that symmetry.", "The crystal comes out as a metal with its U, which suits insulators: a U favours moments, and an order of charges or orbitals that would open a gap can be missed."]}, "run_times": {"this_property": ["Our DFT code, r²SCAN+U single point, 244 runs (spin-polarised): from 67 s (36 atoms, 96 k-points) to 13 min (72 atoms, 48 k-points) on 16 vCPUs, summing to 24 h.", "phonopy, phonon spectrum and thermal properties from given force constants (18 atoms): 2 s on 4 vCPUs (AMD EPYC).", "phonopy, phonon density of states from given force constants (18 atoms): 1 s on 4 vCPUs (AMD EPYC).", "Together these used 378 vCPU-hours."]}}